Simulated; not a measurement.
{"formula": "NaLuS2", "space_group": "R-3m", "property": "relaxed structure and ground state", "method": {"name": "AM05", "program": "VASP 6.6.1", "in_general": "The crystal is relaxed with density functional theory in VASP, a plane-wave PAW code, using AM05, a GGA functional, with spin. DFT starts from a learned potential's guess (PET-MAD or PET-OMat) where that lies near the starting structure, and from the starting structure too where the guess goes far. A few collinear magnetic orders are tried wherever a moment survives, and the relaxation keeps the starting symmetry unless such an order lowers it. All this is at 0 K, for perfectly ordered crystals, without zero-point energy, spin–orbit coupling, a Hubbard U or long-range dispersion forces. VASP gives the energies, forces and stresses, and our own optimiser moves the atoms and the cell, with the stress corrected for the finite cutoff."}, "values": {"volume_Å3_per_atom": 21.48, "density_g_per_cm3": 5.07, "band_gap_eV": 2.17, "least_direct_gap_eV": 3.14, "magnetic_order": "none"}, "structure": {"cell": {"a": 3.865, "c": 19.921}, "sites": [["Na", "3a", 0, 0, 0], ["Lu", "3b", 0, 0, 0.5], ["S", "6c", 0, 0, 0.2407]], "relaxed_in": "AM05", "starting_structure": "a measured one from the Crystallography Open Database", "before_relaxation": {"space_group": "R-3m", "cell": {"a": 3.891, "c": 19.85}, "sites": [["Na", "3a", 0, 0, 0], ["Lu", "3b", 0, 0, 0.5], ["S", "6c", 0, 0, 0.2415]]}}, "measured": ["Measured at 300 K: a = 3.891 Å and c = 19.850 Å (Fábry et al., Acta Crystallographica C, 2014; COD 2019541). The relaxed volume is 1.0% smaller. In the measured cell, the relaxed fractional coordinates put every atom within 0.02 Å of its measured place."], "notes_on_the_results": {"notes": ["Relaxed NaLuS₂: space group R-3m, 4 atoms in the primitive cell, 21.48 Å³ per atom, 5.07 g/cm³", "Neighbours: Na has 6 S at 2.90 Å [NaS₆ octahedron, angles 84 to 96°]. Lu has 6 S at 2.67 Å [LuS₆ octahedron]. S has 3 Lu at 2.67 Å and 3 Na at 2.90 Å. The shortest Na–Na distance is 3.86 Å and Lu–Lu 3.86 Å.", "Elemental S couldn't be calculated in AM05, so there is no formation energy.", "Magnetism: no moments survive from a start with parallel spins.", "Band gap (AM05): 2.17 eV, indirect, from Γ to the zone-boundary point k = (0, 0.5, 1). The least direct gap is 3.14 eV, at the zone-boundary point k = (0, 0.5, 1). Here k is in the reciprocal axes of the conventional cell."]}, "run_times": {"this_calculation": ["VASP, AM05 single point, 2 runs (4 atoms): 17 s (64 k-points, spin-polarised, light settings) and 18 s (256 k-points) on 16 vCPUs (Intel Xeon).", "The learned potential PET-OMat, finite-difference Hessian to precondition DFT's relaxation (4 atoms): 11 s on 4 vCPUs (AMD EPYC).", "VASP, AM05 relaxation (4 atoms, 64 k-points, 3 steps): 26 s on 16 vCPUs (Intel Xeon).", "VASP, AM05 single point with band energies (4 atoms, 108 k-points, bands at 96 k-points): 24 s on 16 vCPUs (Intel Xeon).", "Together these used 23 vCPU-minutes."]}}